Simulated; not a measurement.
{"step": "SiH2F* → SiHF* + H*", "face": "Mo₅Si₃(110)", "about": "Part of a network of reactions for the thermal atomic layer deposition of Mo5Si3 on itself. The slab was cut from the crystal at rev-vdW-DF2's lattice (a = 9.661, c = 4.905 Å), and is 6.8 Å thick, with its lowest 39% of atoms held and Si outermost. In rev-vdW-DF2 it had the lowest surface energy of 18 endings of 3 low-index faces that aren't polar, each in its smallest cell, at chemical potentials midway between those of the film's equilibria with its two neighbouring solids. In rev-vdW-DF2's tests of this slab with Cl, CO and an adatom, a finer k-mesh than the energies' moved an energy of adsorption by up to 0.01 eV (0.7%), a wider cell (where the site was the same) by 0.010 eV (0.5%), and more held layers by 0.11 eV (5.8%), where the percentages are of those energies' mean size.", "method": "Plane-wave PAW DFT in our DFT code. rev-vdW-DF2 made the structures and vibrations, from starts that learned potentials proposed, and r²SCAN+rVV10, optB88-vdW and RPBE are single points on those structures. optB88-vdW is close kin to rev-vdW-DF2, so their agreement shows little, and RPBE has no dispersion, so it binds large fragments too weakly. A star marks what is adsorbed. Each fragment is alone in its cell on a clean face, where a film that grows is crowded and rough. Energies are electronic, with no zero-point energy unless they say so. The slab is Mo30Si24, with its lowest 21 atoms held, in a cell of 1.01 nm² by 22.5 Å, with a dipole correction. Its k-mesh is 2×2 shifted for structures and 3×3 for energies, which are extrapolated from a Gaussian smearing of 0.2 eV. Each energy had a search for lower electronic states. rev-vdW-DF2's also tested for a magnet, and the other methods have spin only where it found one. Wavenumbers are with the slab held still, so by the reduced mass the stretch of a bond to one of its atoms is too low, by up to about half where that atom is much the lighter. Reactants and products are each at their lowest found, and apart, from runs that aren't among those timed here. Atoms count as bonded within 1.22 times the sum of their covalent radii plus 0.1 Å, and hollows of different stacking aren't told apart.", "search": "The learned potential PET-MAD began 18 scans and 40 guesses with the bonds half made, and refined the lowest, which it also tried at 24 other places. Another learned potential climbed from 32 copies of the lowest tops. DFT tried 1 of the lowest paths, and a lower one may exist. Moves between sites and conformers are taken to be faster than the step. One calculator jumped between all these structures, which is the likely cause of any warning on its trajectory's energy.", "known_errors": ["Against 15 barriers of small molecules on Ru, Rh, Ir and NiAl, derived from measurements (three are those of functionals that match molecular beams, one of them RPBE), the mean absolute error was 0.41 eV (46% of the mean size) in rev-vdW-DF2, 0.50 (55%) in r²SCAN+rVV10, 0.35 (39%) in optB88-vdW and 0.16 (18%) in RPBE. On average rev-vdW-DF2 put the 7 from the gas 0.56 eV (77%) too low, the 5 splittings on the surface 0.29 eV (31%) too low and the 3 recombinations 0.28 eV (22%) too high. In rev-vdW-DF2, 29 differences between them of over 0.2 eV (0.87 on average) were 58% off, and 86% had the right sign. So rev-vdW-DF2 missed our pass mark (0.2 eV and 25%, with differences under 50% off and 85% right in sign). RPBE met it. Trends between faces are barely tested. No measured case had a halogen, a precursor or a large ligand, or was on Mo or a silicide.", "A random 162 steps were searched again on PET-MAD alone, about three times as hard and from another seed. In rev-vdW-DF2 its top was over 0.1 eV lower (about 14% of a typical barrier) in 24, and that much higher in 11. Only 10 of the lower ones were converged saddles that lead to the products, and those were at most 0.5 eV lower.", "As a test of the program alone, VASP made r²SCAN+rVV10 single points on the same structures for 1099 steps of smaller fragments without spin. Its barriers differed from our DFT code's by a mean 0.004 eV (0.6% of their mean size), and by at most 0.03."], "outcome": "The top is a saddle that was converged on DFT's forces, with a negative curvature along its mode. DFT relaxations from its two sides gave the structures before and after it. Those could stop at 0.05 eV/Å, so either may be a shelf and no true minimum.", "top_above_the_reactants_eV": {"rev-vdW-DF2": 0.65, "r²SCAN+rVV10": 0.61, "optB88-vdW": 0.68, "RPBE": 0.59, "range": "0.09 eV, 14% of their mean size (0.07 eV without RPBE)"}, "reaction_energy_eV": {"rev-vdW-DF2": -0.02, "r²SCAN+rVV10": -0.01, "optB88-vdW": -0.01, "RPBE": -0.01, "range": "0.01 eV, of values near zero (0.01 eV without RPBE)", "signs": "too near zero to tell"}, "rates": {"about": "By transition-state theory, at kT/h over the highest in free energy of the top and the two sides, with no tunnelling, diffusion or count of equivalent paths. Where two fragments meet, a constant is per site, and is to be multiplied by both coverages. The adsorbate's atoms vibrate harmonically on a rigid slab, with imaginary modes and those under 50 cm⁻¹ raised to that, which understates the entropy of what is loosely bound.", "°C": [200, 300, 400], "forward": {"rev-vdW-DF2_zero_point_change_to_the_top_eV": -0.06, "rev-vdW-DF2_prefactor_over_the_top_at_300_°C_per_s": "3.9e+12", "log10_rate_constant_per_s": {"rev-vdW-DF2": [6.3, 7.4, 8.2], "r²SCAN+rVV10": [6.6, 7.7, 8.5], "optB88-vdW": [6.0, 7.2, 8.0], "RPBE": [6.9, 8.0, 8.7], "range": [0.9, 0.8, 0.7], "range_without_RPBE": [0.6, 0.5, 0.5]}}, "backward": {"rev-vdW-DF2_zero_point_change_to_the_top_eV": -0.01, "rev-vdW-DF2_prefactor_over_the_top_at_300_°C_per_s": "2.7e+12", "log10_rate_constant_per_s": {"rev-vdW-DF2": [5.5, 6.7, 7.6], "r²SCAN+rVV10": [5.9, 7.1, 7.9], "optB88-vdW": [5.2, 6.5, 7.4], "RPBE": [6.3, 7.4, 8.1], "range": [1.1, 0.9, 0.7], "range_without_RPBE": [0.7, 0.6, 0.5]}}}, "in_rev-vdW-DF2": {"apart": {"SiH2F*": "Si to 2 Mo; H to 1 Mo", "SiHF*": "Si to 2 Mo", "H*": "H to 2 Mo"}, "along_the_path": {"before": {"eV_against_the_top_on_the_structures_mesh": 0.0, "parting_Si2–H3_Å": 1.72, "bonded": "Si to 1 Mo and 2 Si; H to 1 Mo"}, "top": {"eV_against_the_top_on_the_structures_mesh": 0.0, "parting_Si2–H3_Å": 1.82, "bonded": "Si to 1 Mo and 2 Si; H to 1 Mo"}, "after": {"eV_against_the_top_on_the_structures_mesh": -0.05, "parting_Si2–H3_Å": 2.27, "bonded": "Si to 1 Mo and 2 Si; H to 2 Mo"}}, "at_the_top": {"bonds_to_the_slab_Å": {"Si2–Si(s)": [2.32, 2.91], "Si2–Mo(s)": [2.55], "H3–Mo(s)": [1.81]}, "own_bonds_Å": {"F1–Si2": 1.62, "Si2–H3": 1.82, "Si2–H4": 1.49}, "bader_charge_e": -0.2, "bader_charges_e": {"F1": -0.87, "Si2": 1.71, "H3": -0.42, "H4": -0.63}, "work_function_eV": {"clean": 4.92, "with_it": 4.95}, "d_band_centre_of_the_bonded_atoms_when_clean_eV": -0.32, "largest_move_of_a_slab_atom_Å": 0.21, "wavenumbers_cm-1": "71i 72 141 191 309 389 570 676 794 796 1591 2177", "structure_Å": "F1 0.00 0.00 2.18; Si2 1.47 -0.26 1.54; H3 0.96 -1.78 0.68; H4 2.30 -0.72 2.68; Mo(s) 1.58 -1.09 -0.87; Si(s) 2.18 1.45 0.13; Si(s) 3.95 -0.39 0.02"}}, "run_times": ["a search for a fragment's poses with the learned potential PET-MAD (58 atoms): 172 s on 16 vCPUs (Intel Xeon).", "a search for a step's saddles with the learned potential PET-MAD (58 atoms): 351 s on 16 vCPUs (AMD EPYC).", "rev-vdW-DF2 search for a saddle and its ends in our DFT code, with the learned potential PET-MAD choosing the steps (58 atoms): 211 s on 16 vCPUs (Intel Xeon).", "rev-vdW-DF2 relaxation of a slab in our DFT code (54 atoms): 20 s on 16 vCPUs (AMD EPYC).", "rev-vdW-DF2 single point on a slab in our DFT code, with a search for lower electronic states, 3 runs (54 to 58 atoms): 14 to 348 s each on 16 vCPUs (AMD EPYC, Intel Xeon).", "r²SCAN+rVV10 single point on a slab in our DFT code, with a search for lower electronic states, 2 runs (54 to 58 atoms): 105 to 157 s each on 16 vCPUs (Intel Xeon).", "optB88-vdW single point on a slab in our DFT code, with a search for lower electronic states, 2 runs (54 to 58 atoms): 19 to 37 s each on 16 vCPUs (AMD EPYC).", "RPBE single point on a slab in our DFT code, with a search for lower electronic states, 2 runs (54 to 58 atoms): 16 to 24 s each on 16 vCPUs (AMD EPYC).", "searches for saddles and their ends with a learned potential, and not DFT (58 atoms): 27 s on one shared H100.", "rev-vdW-DF2 force constants of an adsorbate by finite differences in our DFT code (58 atoms): 300 s on 16 vCPUs (Intel Xeon)."]}